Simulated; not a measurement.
{"formula": "MgHgSi2P4", "space_group": "I-4", "property": "phonon spectrum", "method": {"name": "harmonic phonons by finite displacements in r²SCAN", "program": "The DFT code for the forces and phonopy 4.13 for the interpolation, with our own scripts for the force constants and sums", "known_error": "In our tests of r²SCAN on insulators without moments, the highest optical frequency at Γ, without any longitudinal shift, was typically 1.3% from the measured one (91 crystals) and the entropy at 298 K 1.2% (62), with nine in ten within about 6 and 4%, but one soft polar mode was 30% too low."}, "notes": ["The force constants are from frozen waves at 4 distinct wavevectors, on a superlattice that is at least 11 Å across.", "The LO–TO splitting is from Born charges and ε∞ found by perturbation theory with r²SCAN.", "The optical frequencies at Γ are without the shift of the longitudinal modes.", "The sums over the modes are given whether or not the crystal survives to each temperature, and leave out anharmonicity and thermal expansion.", "An instability between the calculated wavevectors could be missed, as could a weak one to a uniform strain.", "The Debye temperature is that of a Debye spectrum with the same mean frequency, and can lie far from the usual one, which rests on the sound waves.", "The dispersion's lines are in the reciprocal axes of the conventional cell, and run from Γ up to the wave that doubles the primitive cell. A point with * is interpolated, which is least sure for the lowest branches, and can make a real mode imaginary. At ζ = 0 the longitudinal modes have their shift for that direction.", "Wavevectors q are in the reciprocal axes of the conventional cell.", "The values leave out spin–orbit coupling.", "The remaining notes are on the crystal's structure and ground state.", "The gap in r²SCAN is typically 20 to 30% too narrow, by our tests."], "values": {"has_imaginary_modes": false, "highest_frequency_cm-1": 507, "optical_frequencies_at_gamma_cm-1": [70, 70, 71, 170, 182, 182, 249, 249, 288, 292, 322, 343, 343, 360, 381, 442, 449, 449, 479, 479, 479], "highest_longitudinal_frequency_at_gamma_cm-1": 507, "frequencies_at_zone_boundary_cm-1": {"q = (1/2, 0, 1/2)": [45, 54, 58, 100, 134, 149, 170, 185, 205, 215, 236, 254, 286, 307, 316, 352, 369, 390, 440, 458, 468, 476, 489, 492], "q = (0, 0, 1)": [45, 45, 49, 116, 116, 137, 153, 153, 201, 223, 243, 243, 277, 338, 352, 352, 362, 370, 470, 470, 479, 480, 480, 483], "q = (1/2, 1/2, 0)": [46, 47, 49, 101, 110, 123, 146, 176, 208, 236, 242, 280, 287, 327, 332, 348, 373, 376, 452, 464, 469, 473, 478, 485]}, "dispersion_cm-1": {"(ζ, 0, 0)": {"ζ = 0": [0, 0, 0, 70, 71, 72, 170, 182, 185, 249, 251, 288, 292, 322, 343, 349, 360, 381, 442, 449, 452, 479, 479, 507], "ζ = 1/4*": [37, 42, 52, 84, 95, 109, 161, 181, 189, 233, 248, 282, 292, 315, 327, 354, 365, 382, 442, 451, 457, 474, 485, 504], "ζ = 1/2*": [45, 54, 56, 110, 133, 150, 160, 185, 192, 221, 239, 261, 284, 309, 315, 346, 372, 392, 445, 453, 467, 475, 486, 496], "ζ = 3/4*": [48, 50, 51, 120, 124, 144, 155, 164, 214, 221, 238, 247, 281, 315, 328, 347, 374, 386, 461, 465, 475, 476, 480, 488], "ζ = 1": [45, 45, 49, 116, 116, 137, 153, 153, 201, 223, 243, 243, 277, 338, 352, 352, 362, 370, 470, 470, 479, 480, 480, 483]}, "(ζ, ζ, 0)": {"ζ = 0": [0, 0, 0, 70, 71, 72, 170, 182, 185, 249, 251, 288, 292, 322, 343, 349, 360, 381, 442, 449, 452, 479, 479, 507], "ζ = 1/8*": [30, 33, 46, 75, 81, 93, 164, 183, 187, 241, 246, 288, 293, 317, 340, 345, 367, 380, 442, 452, 454, 476, 481, 505], "ζ = 1/4*": [44, 45, 58, 88, 109, 134, 159, 174, 185, 228, 241, 282, 296, 314, 332, 348, 370, 380, 444, 454, 459, 475, 484, 498], "ζ = 3/8*": [46, 48, 54, 101, 121, 131, 144, 176, 198, 228, 240, 281, 292, 317, 334, 350, 370, 380, 449, 459, 464, 476, 485, 486], "ζ = 1/2": [46, 47, 49, 101, 110, 123, 146, 176, 208, 236, 242, 280, 287, 327, 332, 348, 373, 376, 452, 464, 469, 473, 478, 485]}, "(0, 0, ζ)": {"ζ = 0": [0, 0, 0, 70, 70, 72, 171, 182, 182, 249, 249, 292, 296, 322, 343, 343, 372, 381, 444, 449, 449, 479, 479, 502], "ζ = 1/4*": [22, 22, 37, 74, 74, 83, 166, 179, 179, 248, 248, 288, 294, 326, 345, 345, 359, 387, 448, 452, 452, 479, 479, 501], "ζ = 1/2*": [38, 38, 49, 86, 86, 118, 157, 171, 171, 246, 246, 277, 286, 335, 346, 348, 348, 387, 459, 459, 459, 480, 480, 497], "ζ = 3/4*": [44, 44, 49, 105, 105, 139, 160, 160, 169, 244, 244, 251, 279, 338, 351, 351, 351, 379, 466, 466, 470, 480, 480, 490], "ζ = 1": [45, 45, 49, 116, 116, 137, 153, 153, 201, 223, 243, 243, 277, 338, 352, 352, 362, 370, 470, 470, 479, 480, 480, 483]}}, "density_of_states": {"bin_width_cm-1": 40, "percent_of_modes": [1, 12, 7, 8, 8, 8, 6, 9, 8, 8, 0, 17, 8]}, "mean_frequency_cm-1": 276, "mean_frequency_by_element_cm-1": {"Mg": 250, "Hg": 63, "Si": 350, "P": 299}, "debye_temperature_of_the_mean_frequency_K": 529, "widest_gap_cm-1": 47, "branch_groups": [{"branches": 3, "range_cm-1": [0, 58], "kinetic_energy_percent": {"Hg": 90}}, {"branches": 15, "range_cm-1": [70, 393], "kinetic_energy_percent": {"P": 61, "Mg": 20, "Si": 18}}, {"branches": 6, "range_cm-1": [440, 507], "kinetic_energy_percent": {"Si": 55, "P": 44}}], "zero_point_energy_meV_per_atom": 51.3, "vibrational_free_energy_meV_per_atom": {"50 K": 51, "100 K": 48, "200 K": 35, "298 K": 13, "600 K": -94, "1000 K": -292}, "vibrational_entropy_J_per_K_mol_atoms": {"50 K": 3.1, "100 K": 8.0, "200 K": 17.6, "298 K": 25.3, "600 K": 41.2, "1000 K": 53.6}, "isochoric_heat_capacity_J_per_K_mol_atoms": {"50 K": 4.7, "100 K": 10.1, "200 K": 17.6, "298 K": 21.0, "600 K": 23.8, "1000 K": 24.5}, "isochoric_specific_heat_at_298_K_J_per_g_K": 0.414, "mean_on_site_force_constant_N_per_m": {"Mg": 106, "Hg": 77, "Si": 237, "P": 191}, "rms_displacement_along_one_axis_at_298_K_Å": {"Mg": 0.107, "Hg": 0.121, "Si": 0.082, "P": 0.088}, "rms_displacement_along_one_axis_at_0_K_Å": {"Mg": 0.06, "Hg": 0.04, "Si": 0.048, "P": 0.049}, "rms_displacement_by_axis_at_298_K_Å": {"Mg": {"c": 0.116, "perpendicular to c": 0.102}, "Hg": {"c": 0.129, "perpendicular to c": 0.116}, "Si": {"c": 0.082, "perpendicular to c": 0.082}, "P": {"c": 0.092, "perpendicular to c": 0.086}}}, "structure": {"cell": {"a": 5.675, "c": 10.427}, "sites": [["Mg", "2a", 0, 0, 0], ["Hg", "2c", 0, 0.5, 0.25], ["Si", "2b", 0, 0, 0.5], ["Si", "2d", 0, 0.5, 0.75], ["P", "8g", 0.2064, 0.7467, 0.6231]], "relaxed_in": "r²SCAN", "starting_structure": "a calculated one from the Open Quantum Materials Database"}, "ground_state": {"method": "r²SCAN", "program": "dft", "energy_above_hull_meV_per_atom": 0, "magnetic_order": "none"}, "notes_on_the_results": {"notes": ["The zone's boundary is listed only where a wave doubles the cell. The softest mode there has 92% of its kinetic energy on Hg, and moves the atoms mostly along c. Hg moves furthest."]}, "run_times": {"this_property": ["r²SCAN single point, 15 runs (8 atoms, 128 k-points): 11 to 22 s each on 4 vCPUs (AMD EPYC), summing to 4.3 min.", "r²SCAN single point, 44 runs (16 atoms, 64 k-points): 9 to 17 s each on 16 vCPUs (AMD EPYC), summing to 8.8 min.", "r²SCAN DFPT permittivity and Born charges with their ground state (8 atoms, 5×5×5 k-mesh, further k-points of its own for the field's response): 16 s on 16 vCPUs (AMD EPYC).", "phonopy, phonon spectrum and thermal properties from given force constants (8 atoms): 3 s on 4 vCPUs (AMD EPYC).", "phonopy, phonon density of states from given force constants (8 atoms): 2 s on 4 vCPUs (AMD EPYC).", "phonopy, phonon dispersion from given force constants (8 atoms): 2 s on 4 vCPUs (AMD EPYC).", "Together these used 2.7 vCPU-hours."]}}